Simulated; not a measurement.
{"title": "HBr splitting its H–Br bond, from starts over Zr and O, on hydroxylated monoclinic ZrO₂(001), with 7.5 bridging OH per nm²", "sort": "an etchant's dissociation", "process": "chemical etching, by neutral molecules or atoms in a vacuum, with no ions, light or solvent", "equation": "the surface + HBr(g) → Br (on 1 Zr) + H (on 1 O)", "notation": "A star marks an atom that is bound to the rest of the solid, a dot a dangling bond, and (g) one molecule or atom in the gas.", "surface": "hydroxylated monoclinic ZrO₂(001), with 7.5 bridging OH per nm².", "molecules": ["HBr, hydrogen bromide"], "series": [{"series": "A molecule parts over two of the surface's atoms (the proton's relay: none; the surface: hydroxylated monoclinic ZrO₂(001), with 7.5 bridging OH per nm²; the atoms to which its halves are drawn: Zr and O)", "what_changes": "the etchant", "here": "HBr"}, {"series": "A molecule parts over two of the surface's atoms (the etchant: HBr; the proton's relay: none; the atoms to which its halves are drawn: a cation and O)", "what_changes": "the surface and its site", "here": "hydroxylated monoclinic ZrO₂(001), with 7.5 bridging OH per nm²; Zr and O"}], "method": {"slab": "The slab was cut from the bulk crystal, with 4 trilayers, of which the lowest is held. Water was split on it, at places that were sought with the learned potential PET-MAD and ranked in r²SCAN+rVV10. Its back has the same ending, which is held too. For this record DFT relaxed all but the 36 held atoms of the slab's 120 (Zr₃₂H₁₆O₇₂), in a periodic cell of 10.26 by 10.46 Å at 90° (1.07 nm²) that is 27.5 Å high. The cell's sides and the held atoms' places were set beforehand, with our DFT code, another plane-wave PAW code.", "dft": "Plane-wave PAW DFT in VASP 6.6.1, with a cutoff of 500 eV, the Γ point alone, Gaussian smearing of 0.01 eV and a dipole correction. Each gas is one molecule in a box, at the same cutoff. The PAW datasets are VASP's Br_GW, H_GW, O_GW_new and Zr_sv_GW, whose projectors are applied in real space on slabs. Structures were converged on r²SCAN+rVV10's own forces, to 0.03 eV/Å unless a doubt says otherwise, by our optimiser, in which a learned potential only chooses the next point. Each energy is then a single point from a fresh start, with its total moment held at a whole number. Where a closed shell on a slab had orbitals that polarise easily, or a narrow gap, a start with opposed moments was tried too, and a triplet if that won, if the gap was narrow or, in r²SCAN+rVV10, if one atom had filled and empty levels close together. A molecule with a small gap was tried at other total moments. Other methods began from r²SCAN+rVV10's moments, and on a slab kept an open shell's total. The lowest state is given, and that search can miss a lower one. The values in HSE06-D3(BJ), rev-vdW-DF2 and RPBE are such single points on r²SCAN+rVV10's structures, and not those methods' own minima or saddles. RPBE has no dispersion term, so can put a state that dispersion binds, as it does a large adsorbed molecule, far too high. Short launches in RPBE start each run, seed its spins, and print the charges of r²SCAN+rVV10's orbitals, which they then hold still. Their energies and forces, of which VASP can warn, aren't used. HSE06's exact exchange is on VASP's coarser grid (PRECFOCK = Fast), which by an estimate puts about 1% of such cases off by 0.02 to 0.05 eV, or over 10% of a small value.", "search": "Paths were searched with the potential PET-MAD (PET-MAD-S 1.6, learned from r²SCAN without spin), with D3(BJ) added. From 4 choices of reacting atoms it relaxed 128 poses with the bonds half made, tried to climb from 9 of them to saddles, and drove the bonds from 16 other starts, and found 16 paths, repeats included. The choices were of these sorts: over two bonded atoms; over two atoms that aren't bonded. One of the lowest paths was then tried in DFT. A lower path, or another reaction altogether, may exist. Any barrier between the gas and the path's start wasn't searched for in DFT. Beside those counts, a second search from 26 new starts, with another learned potential, offered DFT one further path.", "zero_point_terms": "They are harmonic, from the vibrations of 12 atoms at and around the reacting bonds, with all the others held. DFT's are from central differences of 0.03 Å, which soften the turning of an X–H, so that a free H₂'s or HF's reads up to about 200i cm⁻¹. "}, "known_errors": ["This sort of step hasn't been checked against measurements. Where 17 saddles from the same search were set against experiments, mostly for small molecules on silicon and metals, r²SCAN+rVV10's energy from the gas was off by 0.38 eV on average (70% of their mean size), and too low in 16. These checks, and any counts of repeated searches, are from calculations in our DFT code, another code. The quickest 26 of 28 steps that were searched afresh in both codes had the same sort of outcome, though in one a search found only a part of the path. Their r²SCAN+rVV10 barriers and other energies differed by a mean 0.018 eV (under 2%), and by at most 0.05 eV but for two reaction energies (0.13 and 0.28 eV), whose searches probably found different products. The other 2 weren't compared.", "In a random 44 steps with a whole barrier, a harder search from another seed moved that by a mean 0.04 eV (3%), and lowered no highest saddle by over 0.05 eV, but in two it found only a barrier 0.3 or 0.5 eV (5 or 48%) higher. Of eight with a partial or stray path, it lowered one by 1.05 eV (75% of those barriers' mean). Of 11 with no barrier, it gave a saddle in one. ", "Energies are electronic ones, extrapolated to no smearing, with no zero-point, thermal or entropy terms and no spin–orbit coupling. They hold for this slab and coverage, and the slab's size wasn't varied for this case."], "reacting_bonds": {"mechanism_searched": "The molecule's Br is drawn towards Zr, but may end elsewhere. Its H is drawn towards O, but may end elsewhere.", "site_and_mechanism": "over two bonded atoms", "bonds_to_break": ["Br121–H122"], "pairs_that_the_search_drew_together": ["Zr97–Br121", "O105–H122"]}, "outcome": "No barrier was found along this path. DFT followed it downhill to the reacted state. It starts 0.25 eV below the reactants apart, with the gas's nearest atom 2.4 Å from one of the surface's.", "values": [{"quantity": "barrier from the path's start to its end", "definition": "No saddle was found, in r²SCAN+rVV10. The other methods didn't test that.", "eV": {"r²SCAN+rVV10": 0.0}}, {"quantity": "reaction energy", "definition": "The energy of the path's end less that of the reactants apart. It's negative where the step releases energy. The product is the minimum in which this path ends, and may not be the lowest.", "eV": {"r²SCAN+rVV10": -1.61, "HSE06-D3(BJ)": -1.71, "rev-vdW-DF2": -1.4, "RPBE": -0.68}, "agreement": "The slab's 3 methods with dispersion agree on the sign, and span 0.31 eV, or 19% of r²SCAN+rVV10's value. RPBE, without dispersion, has the same sign as r²SCAN+rVV10.", "zero_point_term_to_add_eV": {"r²SCAN+rVV10": 0.15}}], "notes": ["A separate search over sites and conformers found no product of this equation alone that lies more than 0.05 eV below this path's."], "states": {"about": "All of these are r²SCAN+rVV10's, unless a key names another method. An atom's number is its place in the cell, and a bonded neighbour is any atom within about 1.3 times the sum of the covalent radii, which at a saddle can be a mere contact. Energies count from the surface before the step, with any arriving gas far away. Stiff vibrations are the harmonic ones above 1300 cm⁻¹, of the atoms around the reacting bonds alone. A slab's gap and edges are those of the whole thin slab at its k-points, surface states and underside included, so they aren't the material's own. Where a molecule has no bound empty level, its LUMO is a state of its box. The dipole is the whole cell's, and is positive where its positive end is on top. Bader's charges are from VASP's smooth valence density, in basins that critic2 found, and in tests lay up to 0.23 e from those of our DFT code (about 6% of Si's, and 10% of H's). ", "in_order": [{"state": "the surface before the step", "is": "a minimum", "stiff_vibrations_per_cm": [3535, 3810], "bonded_neighbours_Å": {"Zr97": "O105 1.96, O92 2.07, O86 2.09, O114 2.16, O102 2.17, O81 2.22", "O105": "Zr97 1.96, Zr93 2.02"}, "bader_charges_e": {"Zr97": 2.64, "O105": -1.24}, "gap_eV": {"r²SCAN+rVV10": 4.39, "HSE06-D3(BJ)": 5.52}, "band_edges_from_the_vacuum_eV": {"r²SCAN+rVV10": {"highest_filled": -7.1, "lowest_empty": -2.71}, "HSE06-D3(BJ)": {"highest_filled": -7.86, "lowest_empty": -2.35}}, "dipole_e_Å": -0.02}, {"state": "the arriving gas", "is": "a molecule of HBr", "lengths_Å": {"Br121–H122": 1.42}, "stiff_vibrations_per_cm": [2650], "bonded_neighbours_Å": {"Br121": "H122 1.42", "H122": "Br121 1.42"}, "bader_charges_e": {"Br121": -0.13, "H122": 0.13}, "homo_lumo_gap_eV": {"r²SCAN+rVV10": 6.77, "HSE06-D3(BJ)": 7.31}}, {"state": "the path's start", "is": "no minimum, but the point from which DFT's free relaxation began, as the potential's search placed it", "energy_eV": -0.25, "lengths_Å": {"Br121–H122": 1.43, "Zr97–Br121": 4.73, "O105–H122": 2.44}}, {"state": "the path's end", "is": "a minimum", "energy_eV": -1.61, "lengths_Å": {"Br121–H122": 2.36, "Zr97–Br121": 2.81, "O105–H122": 0.97}, "stiff_vibrations_per_cm": [3575, 3590, 3848], "bonded_neighbours_Å": {"Zr97": "O92 2.05, O86 2.11, O102 2.13, O114 2.15, O105 2.19, O81 2.25, Br121 2.81", "O105": "H122 0.97, Zr93 2.15, Zr97 2.19", "Br121": "Zr97 2.81", "H122": "O105 0.97"}, "bader_charges_e": {"Zr97": 2.66, "O105": -1.36, "Br121": -0.7, "H122": 0.66, "sum over the atoms from the gas": -0.03}, "gap_eV": {"r²SCAN+rVV10": 3.8, "HSE06-D3(BJ)": 4.69}, "dipole_e_Å": -0.22}]}, "structures": {"about": "Positions in Å of the reacting groups and the atoms that hold them, with the vacuum along +z. The minima and saddles are r²SCAN+rVV10's. The slab is periodic in its plane, so two bonded atoms may be printed a cell apart.", "the path's start": "O81 2.77 6.54 14.24; O86 3.22 3.99 14.52; O92 5.08 7.00 15.34; Zr93 1.73 8.02 15.63; Zr97 3.81 5.46 15.88; O102 5.64 4.43 16.43; O105 2.46 6.55 16.82; O114 2.96 3.91 17.11; Br121 3.46 6.68 20.43; H122 2.73 6.36 19.24", "the path's end": "O81 2.75 6.54 14.33; O86 3.27 4.01 14.55; O92 5.07 7.01 15.30; Zr93 1.65 8.10 15.53; Zr97 3.88 5.47 15.96; O102 5.71 4.43 16.23; O105 2.13 6.46 16.85; O114 2.98 3.84 17.03; Br121 4.64 6.38 18.50; H122 2.41 6.64 17.76"}, "run_times": ["search for the step's paths with the learned potential PET-MAD and D3(BJ) (122 atoms): 1,139 s on 16 vCPUs (AMD EPYC).", "starts for a second search with the learned potential PET-MAD and D3(BJ) (122 atoms): 360 s on 8 vCPUs (AMD EPYC).", "searches for saddles and their ends with a learned potential, and not DFT (122 atoms): 9 s on one shared H100.", "single points on a second search's paths with the learned potential PET-MAD and D3(BJ) (122 atoms): 84 s on 4 vCPUs (AMD EPYC).", "r²SCAN+rVV10 relaxation in VASP, with the learned potential PET-MAD choosing the steps, 4 runs (120 to 122 atoms): 438 to 618 s each on 32 vCPUs (AMD EPYC, Intel Xeon).", "r²SCAN+rVV10 single point in VASP, after a rough start in RPBE, 6 runs (120 to 122 atoms): 225 to 390 s each on 32 vCPUs (AMD EPYC, Intel Xeon).", "r²SCAN+rVV10 relaxation of a molecule in VASP, with the learned potential PET-MAD choosing the steps (2 atoms): 61 s on 8 vCPUs (AMD EPYC).", "r²SCAN+rVV10 single point of a molecule in VASP, after a rough start in RPBE (2 atoms): 95 s on 8 vCPUs (AMD EPYC).", "r²SCAN+rVV10 search for saddles and their ends in VASP, with the learned potential PET-MAD choosing the steps (122 atoms): 1,832 s on 32 vCPUs (AMD EPYC).", "search for the lowest product with the learned potential PET-MAD and D3(BJ) (122 atoms): 334 s on 16 vCPUs (Intel Xeon).", "rev-vdW-DF2 single point of a molecule in VASP, after a rough start in RPBE (2 atoms): 32 s on 8 vCPUs (AMD EPYC).", "RPBE single point of a molecule in VASP, after a rough start in RPBE (2 atoms): 15 s on 8 vCPUs (AMD EPYC).", "HSE06-D3(BJ) single point of a molecule in VASP, after a rough start in RPBE (2 atoms): 23 s on 8 vCPUs (AMD EPYC).", "rev-vdW-DF2 single point in VASP, after a rough start in RPBE, 2 runs (120 to 122 atoms): 276 to 286 s each on 16 vCPUs (AMD EPYC).", "RPBE single point in VASP, after a rough start in RPBE, 2 runs (120 to 122 atoms): 244 to 261 s each on 16 vCPUs (AMD EPYC).", "HSE06-D3(BJ) single point in VASP, after a rough start in RPBE, 2 runs (120 to 122 atoms): 634 to 702 s each on 32 vCPUs (AMD EPYC).", "r²SCAN+rVV10 force constants by finite differences in VASP, 2 runs (120 to 122 atoms): 5,394 to 7,120 s each on 32 vCPUs (AMD EPYC, Intel Xeon).", "r²SCAN+rVV10 force constants by finite differences in VASP (2 atoms): 238 s on 8 vCPUs (AMD EPYC)."]}